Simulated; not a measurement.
{"formula": "Cu2NiGeO4", "space_group": "P2/m", "property": "altermagnetism and spin splitting", "method": {"name": "r²SCAN+U (U = 2.4 eV on Ni)", "program": "dft", "known_error": "Its classing of a given order agreed with a second analysis for all 137 antiferromagnets in our tests, so it is as sure as the calculated order and structure."}, "notes": ["The remaining notes are on the crystal's structure and ground state.", "r²SCAN binds monovalent Cu in oxides too weakly against divalent Cu and the metal, by about 0.1 eV for each Cu atom in our test against measurement. So it makes Cu₂O unstable against CuO and Cu, though the real one is stable.", "In our tests on oxides of divalent Mn or Ni, the gap in r²SCAN with a U was mostly too narrow, by up to 1.8 eV.", "r²SCAN+U can choose the wrong magnetic order, or give one to a crystal that really has none."], "structure": {"cell": {"a": 5.168, "b": 2.938, "c": 5.985, "beta": 108.31}, "sites": [["Cu", "1a", 0, 0, 0], ["Cu", "1e", 0.5, 0.5, 0], ["Ni", "1f", 0, 0.5, 0.5], ["Ge", "1g", 0.5, 0, 0.5], ["O", "2m", 0.1328, 0, 0.3251], ["O", "2n", 0.4137, 0.5, 0.6767]], "relaxed_in": "r²SCAN+U (U = 2.4 eV on Ni)", "starting_structure": "a guess, made by putting other elements into another crystal's structure, and relaxing or resizing it with learned potentials"}, "values": {"is_altermagnet": false, "largest_spin_moment_within_a_sphere_μB": 1.67}, "ground_state": {"method": "r²SCAN+U", "program": "dft", "energy_above_hull_meV_per_atom": 6, "magnetic_order": "antiferromagnetic"}, "notes_on_the_results": {"notes": ["In the calculated order, spins are parallel out to 2.94 Å, and opposed in all of the Ni–Ni pairs at 5.17 Å and in none at 5.88 Å. The real crystal's pattern can be another.", "It isn't an altermagnet, since a translation takes one spin's atoms to the other's, which makes the two spins' bands the same at every k-point. None of the orders that were searched is one."]}}